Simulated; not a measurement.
{"formula": "CsScP2Se3S4", "space_group": "C2", "property": "electric field gradients and quadrupole couplings", "method": {"name": "r²SCAN+rVV10", "program": "dft", "known_error": "In our tests on 74 crystals, 83 quadrupole couplings of various elements lay typically 10% from the measured ones, and within 25% four times in five, though small ones can be far off."}, "notes": ["The gradients are for atoms at rest. Vzz is the tensor's principal value of largest size. A coupling is the size of eQVzz/h, for the isotope's tabulated quadrupole moment Q (Stone, IAEA, INDC(NDS)-0833, 2021). A site's number counts its element's sites in the structure's order.", "The remaining notes are on the crystal's structure and ground state.", "The gap in r²SCAN+rVV10 is typically 20 to 30% too narrow, by our tests."], "structure": {"cell": {"a": 9.013, "b": 9.909, "c": 6.85, "beta": 97.52}, "sites": [["Cs", "2a", 0, 0, 0], ["Sc", "2b", 0, 0.6242, 0.5], ["P", "4c", 0.1981, 0.2743, 0.5895], ["Se", "2b", 0, 0.1311, 0.5], ["Se", "4c", 0.1602, 0.6501, 0.1974], ["S", "4c", 0.1313, 0.4383, 0.7292], ["S", "4c", 0.1957, 0.8005, 0.6494]], "relaxed_in": "r²SCAN+rVV10", "starting_structure": "a calculated one from the Open Quantum Materials Database"}, "values": {"sites": {"Cs": {"Vzz_1e21_V_per_m2": 4.21, "asymmetry": 0.73, "isotope": "133Cs", "quadrupole_coupling_size_MHz": 0.349, "highest_NQR_line_MHz": 0.071}, "Sc": {"Vzz_1e21_V_per_m2": 0.79, "asymmetry": 0.73, "Vzz_axis": "along a", "isotope": "45Sc", "quadrupole_coupling_size_MHz": 4.18, "highest_NQR_line_MHz": 0.844}, "P": {"Vzz_1e21_V_per_m2": 2.54, "asymmetry": 0.27}, "Se1": {"Vzz_1e21_V_per_m2": -49.8, "asymmetry": 0.44}, "Se2": {"Vzz_1e21_V_per_m2": 43.7, "asymmetry": 0.05}, "S1": {"Vzz_1e21_V_per_m2": 19.0, "asymmetry": 0.13, "isotope": "33S", "quadrupole_coupling_size_MHz": 31.9, "highest_NQR_line_MHz": 16.0}, "S2": {"Vzz_1e21_V_per_m2": 18.2, "asymmetry": 0.19, "isotope": "33S", "quadrupole_coupling_size_MHz": 30.5, "highest_NQR_line_MHz": 15.3}}}, "ground_state": {"method": "r²SCAN+rVV10", "program": "dft", "energy_above_hull_meV_per_atom": 1, "magnetic_order": "none"}, "run_times": {"this_property": ["r²SCAN+rVV10 single point with electric field gradients (11 atoms, 128 k-points): 14 s on 16 vCPUs (Intel Xeon)."]}}